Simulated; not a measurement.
{"formula": "Ba4PuN5", "space_group": "I4", "property": "band gap", "method": {"name": "HSE06, without phonons or spin–orbit coupling", "program": "dft", "known_error": "We have no test on such magnets, and in our tests on four magnetic dioxides of actinides HSE06 missed the measured gap by 0.3 eV on average."}, "notes": ["Whether the gap is direct is judged in the zone of the magnetic cell, which is twice as large as the crystal's primitive cell and folds its bands.", "Spin–orbit coupling, which is left out, splits the 5f bands of plutonium, and may change this gap markedly.", "HSE06 with spin–orbit coupling isn't set up here for magnets.", "The remaining notes are on the crystal's structure and ground state.", "A partly filled 5f shell has several states in r²SCAN, and a calculation can end in one that is up to 0.1 eV per atom above the lowest, with another gap and another ranking of the magnetic orders.", "r²SCAN puts the filled 5f levels of plutonium too high and the empty ones too low, so the real gap may be much wider than r²SCAN's.", "The ground state's two gaps alone don't show whether spin–orbit coupling has inverted the bands.", "r²SCAN can choose the wrong magnetic order, or give one to a crystal that really has none."], "caution": "The crystal's structure or ground state is in some doubt; see the notes after the results.", "values": {"band_gap_eV": 1.73, "gap_type": "indirect, but nearly direct", "least_direct_gap_eV": 1.75, "band_gap_with_spin_orbit_eV": null}, "structure": {"cell": {"a": 8.529, "c": 5.565}, "sites": [["Ba", "8c", 0.1027, 0.2948, 0], ["Pu", "2a", 0, 0, 0.4856], ["N", "2a", 0, 0, 0.0953], ["N", "8c", 0.0792, 0.2268, 0.5004]], "relaxed_in": "r²SCAN", "starting_structure": "a calculated one from the Alexandria database"}, "ground_state": {"method": "r²SCAN", "program": "dft", "energy_above_hull_meV_per_atom": 30, "band_gap_eV": 0.81, "band_gap_with_spin_orbit_eV": 0.48, "magnetic_order": "antiferromagnetic"}, "notes_on_the_results": {"notes": ["The remaining notes are on the crystal's structure and ground state.", "The ground state's moments on plutonium are the spins alone, without the orbital moments that spin–orbit coupling brings. The real moments on plutonium, and their order, may be quite different, or they may vanish."]}, "run_times": {"this_property": ["HSE06 single point with band energies (20 atoms, 24 k-points, bands at 6 k-points, spin-polarised): 26 min on 16 vCPUs (Intel Xeon).", "PBEsol+U single point, 6 runs (20 atoms, 8 k-points, spin-polarised): 44 s to 1.9 min each on 4 vCPUs (Intel Xeon), summing to 8.7 min.", "PBEsol+U search for the lowest filling of the orbitals (20 atoms, 8 k-points, spin-polarised, light settings): 3.4 min on 4 vCPUs (Intel Xeon).", "HSE06 single point, with its SCF unconverged, 2 runs (20 atoms, 24 k-points, spin-polarised): 6.4 to 8.3 min each on 16 vCPUs (Intel Xeon).", "Together these used 12 vCPU-hours."]}}